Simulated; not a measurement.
{"formula": "Pu2P3N7", "space_group": "P2_12_12", "property": "Bader charges", "method": {"name": "r²SCAN, with Bader's analysis of the density", "program": "our DFT code", "known_error": "In our tests on over 100 crystals, our DFT code's and VASP's mean charges of an element differed by 0.01 e in the median, and by about 0.3 e at most, in perchlorates, where our DFT code's match a calculation with all the electrons."}, "notes": ["Sites are numbered by element in the order of the structure's list, and are given only where an element's atoms differ by 0.05 e or more.", "A Bader charge is not an oxidation state: in a salt it's usually smaller, and in an alloy it also counts how the atoms share the space.", "Our own script averages the atoms' charges, and gives any maximum of the density on a bond between two like atoms of a non-metal or metalloid to those atoms.", "The values leave out spin–orbit coupling.", "The remaining notes are on the crystal's structure and ground state.", "A partly filled 5f shell has several states in r²SCAN, and a calculation can end in one that is up to 0.1 eV per atom above the lowest, with another gap and another ranking of the magnetic orders. An order of the 5f electrons can distort a crystal far more here than it really does: in our tests it strained a cubic one by 3.5%.", "r²SCAN puts the filled 5f levels of plutonium too high and the empty ones too low, so the real gap may be much wider than r²SCAN's.", "With spin–orbit coupling a gap in r²SCAN is usually too narrow, so it needn't be nearer the real one than the gap without.", "r²SCAN can choose the wrong magnetic order, or give one to a crystal that really has none."], "caution": "The crystal's structure or ground state is in some doubt; see the notes after the results.", "values": {"mean_charges_e": {"Pu": 2.02, "P": 3.56, "N": -2.1}, "charges_of_unlike_sites_e": {"N1": -2.17, "N2": -2.14, "N3": -2.0, "N4": -2.13}, "mean_basin_volumes_Å3": {"Pu": 17.8, "P": 3.6, "N": 13.9}}, "structure": {"cell": {"a": 7.415, "b": 7.459, "c": 5.206}, "sites": [["Pu", "4c", 0.1765, 0.3504, 0.0066], ["P", "2a", 0, 0, 0.4943], ["P", "4c", 0.141, 0.6417, 0.5295], ["N", "2b", 0, 0.5, 0.6611], ["N", "4c", 0.0815, 0.8356, 0.6733], ["N", "4c", 0.1438, 0.6417, 0.2266], ["N", "4c", 0.166, 0.082, 0.3165]], "relaxed_in": "r²SCAN", "starting_structure": "a guess, made by putting other elements into another crystal's structure, and relaxing or resizing it with learned potentials"}, "ground_state": {"method": "r²SCAN", "program": "our DFT code", "energy_above_hull_meV_per_atom": 0, "magnetic_order": "ferromagnetic", "kind_of_order_is_decided_in_this_method": false}, "notes_on_the_results": {"notes": ["The remaining notes are on the crystal's structure and ground state.", "The crystal's relaxation began in space group P-42_1m with 24 atoms in the primitive cell, and didn't keep that symmetry.", "The ground state's moments on plutonium are the spins alone, without the orbital moments that spin–orbit coupling brings. The real moments on plutonium, and their order, may be quite different, or they may vanish.", "The magnetic order is undecided, since an order that lay near or below parallel spins in rougher runs has no final run on this structure."]}, "run_times": {"this_property": ["Our DFT code, r²SCAN single point with Bader charges (24 atoms, 128 k-points, spin-polarised): 55 s on 16 vCPUs (AMD EPYC)."]}}